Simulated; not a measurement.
{"formula": "Sc2CrGa3", "space_group": "P6_3/mmc", "property": "magnetic ground state among collinear orders", "method": {"name": "r²SCAN", "program": "dft", "known_error": "On metals of V to Ni other than oxides and halides in our tests, it told rightly whether a magnet has a net moment or is an antiferromagnet in 82 of 96, made strong magnets' net moments 14% too large on average, and gave moments to 13 of 22 that have no magnetic order. Its competing phases and elements may have used any of our builds. Put on one zero, their energies agreed within 0.13 meV per atom in nine of ten, but about one magnetic run in fifty ended in another state."}, "notes": ["The moments are spins alone, and a site's is that within a sphere whose radius is about 0.4 of its atom's shortest bond.", "Moments that are too large can reverse the polarisation's sign, as they do in iron.", "r²SCAN puts the magnetic metals Cr, Fe and Co too low in energy beside many of their compounds, so one that has been made can seem unstable, most of all where that element is among its competing phases.", "In our tests r²SCAN made most magnetic metals' net moments too large, a few by over half. A weak moment can be several times too large, and even a large one may not be real."], "caution": "Some of these results are doubtful; see the notes after them.", "structure": {"cell": {"a": 5.357, "c": 8.303}, "sites": [["Sc", "4f", "1/3", "2/3", 0.0563], ["Cr", "2a", 0, 0, 0], ["Ga", "6h", 0.8304, 0.6608, 0.25]], "relaxed_in": "r²SCAN", "starting_structure": "a calculated one from the Alexandria database"}, "values": {"magnetic_order": "ferromagnetic", "kind_of_order_is_decided_in_this_method": true, "net_moment_μB_per_formula_unit": 3.13, "magnetisation_T": 0.35, "site_moments_μB": {"Sc": -0.04, "Cr": 2.98, "Ga": -0.03}, "spin_polarisation_at_fermi_level_percent": -50, "list_of_orders": [{"order": "parallel spins", "energy_meV_per_magnetic_atom": 0}, {"order": "spins opposed in none of the Cr–Cr pairs at 4.15 Å and 1/3 at 5.36 Å", "energy_meV_per_magnetic_atom": 59}, {"order": "spins opposed in none of the Cr–Cr pairs at 4.15 Å and 2/3 at 5.36 Å", "energy_meV_per_magnetic_atom": 94}, {"order": "spins opposed in half of the Cr–Cr pairs at 4.15 Å and none at 5.36 Å", "energy_meV_per_magnetic_atom": 96}, {"order": "spins opposed in all of the Cr–Cr pairs at 4.15 Å and none at 5.36 Å", "energy_meV_per_magnetic_atom": 199}]}, "ground_state": {"method": "r²SCAN", "program": "dft", "energy_above_hull_meV_per_atom": 21}, "notes_on_the_results": {"notes": ["By their coarse meshes of k-points, the list's energies can be several meV off.", "The polarisation is averaged over about 0.1 eV, and is negative since it favours the minority spin.", "This is the lowest state found from eight collinear starts. The list's distances and energies, per Cr, are from rougher runs with fewer k-points, on the structure relaxed from parallel spins. With the two compared states relaxed and with the full k-points, the best other state of short period (spins opposed in none of the pairs at 4.15 Å and 2/3 at 5.36 Å) lies 90 meV per Cr higher. An order that turns over less often, as with two layers up and two down, or unevenly, as with one spin in four, lies closer to parallel spins, at +59 meV per Cr in the rougher runs, but isn't counted as the best other state. The list leaves out further states, from +144 up."]}}